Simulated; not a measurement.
{"formula": "Ag2Ga2TeS3", "space_group": "C2", "property": "point defect", "of": {"defect": "Ga vacancy"}, "method": {"name": "HSE06 supercell at one k-point, with the atoms held where r²SCAN left them after a search in PBEsol, and corrected for its size", "program": "VASP 6.6.1, with our DFT code for the band gap and the permittivities, and pydefect 0.10.1 for the correction"}, "notes": ["Charges from +3 to −3 were calculated, in a supercell of 48 atoms whose images lie 10.7 Å apart. There, at one mean-value k-point, away from Γ, VASP relaxed 46 defect structures with PBEsol, and then, with r²SCAN, the best at each charge that the defect held. A relaxation stops, often at its first step in the second functional, once it is predicted to gain under 4 meV more in the first or 8 meV in the second, and that gain is counted. One that runs out of steps may have up to 50 meV left. The size correction (after Kumagai and Oba) uses a static permittivity of 9.7 to 10.4 by axis.", "Only the nearest neighbours are listed, so longer bonds may be left out.", "The remaining notes are on the crystal's structure and ground state.", "r²SCAN puts Cu's and Ag's filled d levels too high, so such a compound's gap is typically 0.6 to 1.1 eV too narrow, and can close."], "caution": "Some of these results are doubtful; see the notes after them.", "values": {"host_band_gap_eV": 1.92, "stable_charges": [1, -1, -2, -3], "further_charges_may_be_stable": true, "transition_levels": [{"charges": "+1/-1", "above_valence_band_eV": 0.75, "below_conduction_band_eV": 1.17}, {"charges": "-1/-2", "above_valence_band_eV": null, "below_conduction_band_eV": null}, {"charges": "-2/-3", "above_valence_band_eV": 1.5, "below_conduction_band_eV": 0.42}]}, "structure": {"cell": {"a": 12.124, "b": 5.797, "c": 6.044, "beta": 117.53}, "sites": [["Ag", "4c", 0.143, 0, 0.8735], ["Ga", "4c", 0.1292, 0.4557, 0.3928], ["Te", "2a", 0, 0.703, 0], ["S", "2b", 0, 0.2462, 0.5], ["S", "4c", 0.2492, 0.7123, 0.7033]], "relaxed_in": "r²SCAN", "starting_structure": "a calculated one, made by putting other elements into a structure from the Materials Project or the Crystallography Open Database and relaxing it with the learned potential PET-OMat"}, "ground_state": {"method": "r²SCAN", "program": "our DFT code", "energy_above_hull_meV_per_atom": 25, "magnetic_order": "none"}, "notes_on_the_results": {"notes": ["VASP then ran HSE06 on six of the defect's structures and on the perfect cell, with the atoms held. Those are the states that were stable in r²SCAN or might become so. The valence-band top is the perfect cell's highest level, moved by r²SCAN's step from its k-point to the true top, and the gap of 1.9 eV is HSE06's by our DFT code. These values leave out spin–orbit coupling, which narrows the ground state's gap by 0.02 eV.", "A charge of +2 isn't counted, since its last carriers may belong to the host, and stay near the defect only in so small a cell. But it may be a real state of the defect.", "A hybrid can put a charge's structures and spins in another order than r²SCAN does, and tends to favour bonds between anions. So any other one that r²SCAN had relaxed was to be repeated too, if by r²SCAN's differences of energy it would come within 0.2 eV of being stable in HSE06, within 0.5 eV at a charge that HSE06 hadn't yet run, or within 0.8 eV where it has more such bonds than r²SCAN's choice. That added four runs, at a charge of +3, 0 and −1. For the charge of 0, another structure lies 0.02 eV below the first one that HSE06 ran, and takes its place. r²SCAN had put it about as low as its own choice.", "As the Fermi level rises through the gap, the defect's charge seems to go from +2 to +1, then −1, then −2, then −3. (+2/+1) isn't settled, and came out 0.07 eV above the valence-band top and 1.85 eV below the conduction-band bottom. (+1/−1) lies 0.75 eV above the valence-band top and 1.17 eV below the conduction-band bottom. It takes more than one electron at once (negative U), and there the charge 0 lies 0.14 eV higher. (−2/−3) lies 1.50 eV above the valence-band top and 0.42 eV below the conduction-band bottom.", "At a charge of −3, its 3 nearest S (at first 2.30 Å away) move by under 0.05 Å on average, and its nearest Te (at first 2.59 Å away) moves about 0.4 Å inwards. At a charge of −2, with one unpaired electron and 45% of the atoms' spin on one Te, its 3 nearest S (at first 2.30 Å away) move about 0.05 Å inwards, and its nearest Te (at first 2.59 Å away) moves about 0.45 Å inwards. At a charge of −1, one Te atom nearby moves 1.0 Å towards the site, and then has 1 S at 2.56 Å, 1 Ga at 2.70 Å and 1 Ag at 2.72 Å. At a charge of +1, one Te atom nearby moves 1.7 Å towards the site, and then has 2 S at 2.45 to 2.50 Å and 1 Ag at 2.82 Å. At a charge of +2, with one unpaired electron and 64% of the atoms' spin on one S, two Te and one Ag, one Te atom nearby moves 1.8 Å towards the site, and then has 2 S at 2.43 to 2.46 Å and 1 Ag at 2.91 Å.", "At a charge of +1, HSE06 leaves a force of 0.8 eV/Å, net of any in the perfect cell, on an atom, so that state might gain up to some tenths of an eV by relaxing.", "At a charge of −1 at least one starting structure didn't settle, or rearranged the whole cell, and is left out. At a charge of −1 or above, the vacancy's holes can bond the anions around it in many ways. So further starting structures brought those anions together, or moved one towards the empty site. The most promising new structures, if any, were also relaxed in r²SCAN, and count where it finds them clearly lower. A still lower one isn't ruled out. That near the valence-band top, and at so high a charge, (+2/+1) may not lie in the gap at all, given the error of the correction for the cell's size.", "The charge −2 is stable by only 0.07 eV, which is within this method's error, so it may not be stable at all.", "Separate calculations, on this crystal or similar ones, suggest that, at a charge of −2 or −3, the vacancy may have a lower structure than this search found, in which an atom of another element has left its own site for the empty one. So the values that this is estimated to change most aren't given, and others may be off by some tenths of an eV. The other values and notes are for the structures that were found, which may persist behind a barrier that wasn't calculated."], "on_the_method": {"known_error": "This sort of defect wasn't checked systematically, but donors' levels deeper than 0.1 eV were 0.3 eV from measured ones on average, and anion vacancies' 0.5 eV."}}, "run_times": {"this_property": ["Our DFT code, r²SCAN single point (8 atoms, 60 k-points): 7 s on 4 vCPUs (Intel Xeon).", "Our DFT code, HSE06 single point with band energies (8 atoms, 75 k-points, bands at 3 k-points): 1.9 min on 16 vCPUs (Intel Xeon).", "Our DFT code, r²SCAN single point with band energies (8 atoms, 5×5×5 k-mesh, bands at 4 k-points): 16 s on 4 vCPUs (Intel Xeon).", "Our DFT code, r²SCAN DFPT Γ-point phonons, permittivity and Born charges with their ground state (8 atoms, 120 k-points, 8×8×8 k-mesh for the density and further k-points of its own for the field's response): 99 s on 16 vCPUs (AMD EPYC).", "pydefect, finite-size charge corrections, 63 runs: 2 to 4 s each on 4 vCPUs, summing to 2.8 min.", "Its runs, timed or not, include those on the perfect crystal, and the semilocal search for the defect's structures."]}}